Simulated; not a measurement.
{"formula": "NaFePO4", "space_group": "Pnma", "property": "phonon spectrum", "method": {"name": "harmonic phonons by finite displacements in r²SCAN+U", "program": "Our DFT code for the forces and phonopy 4.13 for the interpolation, with our own scripts for the force constants and sums", "known_error": "In our tests of r²SCAN, 11 of 136 crystals with a measured structure had an imaginary mode, and in 7 crystals whose lowest mode was at 20i to 73i cm⁻¹, VASP's lay within 9 cm⁻¹ of it."}, "notes": ["The force constants are from frozen waves at 8 distinct wavevectors, on a superlattice that is at least 10 Å across.", "Its magnetic state has less symmetry than its space group, as has any distortion that comes with it, which can split modes, and where it makes two kinds of one named point, the softer is listed.", "The LO–TO splitting is from Born charges and ε∞ found by perturbation theory in our DFT code with PBEsol+U, on the crystal as relaxed in PBEsol+U, with a U of 3.5 eV on Fe, so the longitudinal modes and the highest frequency are less sure than the rest.", "The optical frequencies at Γ are without the shift of the longitudinal modes.", "The zone's boundary is listed only where a wave doubles the cell.", "The dispersion's lines are in the reciprocal axes of the conventional cell, and run from Γ up to the wave that doubles the primitive cell. A point with * is interpolated, which is least sure for the lowest branches, and can make a real mode imaginary. At ζ = 0 the longitudinal modes have their shift for that direction. The moments make some equivalent directions unlike. Each line is only one of those, and its indices don't say which.", "A negative frequency is an imaginary one.", "Wavevectors q are in the reciprocal axes of the conventional cell.", "The remaining notes are on the crystal's structure and ground state.", "In our tests on oxides, the gap in r²SCAN with a U missed measured ones by 0.5 eV on average, and was about as often too wide as too narrow.", "r²SCAN+U can choose the wrong magnetic order, or give one to a crystal that really has none."], "caution": "Some of these results are doubtful; see the notes after them.", "structure": {"cell": {"a": 10.137, "b": 6.267, "c": 5.112}, "sites": [["Na", "4a", 0, 0, 0], ["Fe", "4c", 0.1584, 0.25, 0.4927], ["P", "4c", 0.3151, 0.25, 0.9861], ["O", "4c", 0.1675, 0.25, 0.8993], ["O", "4c", 0.3305, 0.25, 0.2861], ["O", "8d", 0.1171, 0.5499, 0.3741]], "relaxed_in": "r²SCAN+U (U = 2.5 eV on Fe)", "starting_structure": "a calculated one from the Materials Project"}, "values": {"has_imaginary_modes": true, "most_imaginary_frequency_cm-1": -26, "most_imaginary_at": "Γ", "highest_frequency_cm-1": 1123, "optical_frequencies_at_gamma_cm-1": [-26, 72, 80, 81, 99, 101, 102, 111, 115, 126, 134, 143, 147, 148, 161, 165, 168, 179, 180, 199, 208, 213, 217, 217, 221, 222, 238, 242, 247, 248, 250, 252, 261, 270, 275, 283, 299, 305, 312, 316, 324, 364, 367, 372, 373, 402, 414, 427, 442, 468, 478, 483, 484, 540, 542, 567, 568, 569, 571, 572, 587, 603, 604, 610, 618, 923, 925, 928, 934, 983, 985, 1004, 1010, 1012, 1012, 1022, 1025, 1035, 1051, 1052, 1089], "highest_longitudinal_frequency_at_gamma_cm-1": 1123, "frequencies_at_zone_boundary_cm-1": {"q = (1/2, 0, 0)": [-21, -21, 58, 58, 75, 75, 77, 77, 93, 93, 115, 115, 147, 147, 150, 150, 161, 161, 178, 178, 183, 183, 188, 188, 210, 210, 211, 211, 233, 233, 247, 247, 253, 253, 266, 266, 268, 268, 298, 298, 315, 315, 325, 325, 365, 365, 373, 373, 406, 406, 436, 436, 472, 472, 485, 485, 541, 541, 567, 567, 572, 572, 588, 588, 604, 604, 618, 618, 925, 925, 935, 935, 984, 984, 1012, 1012, 1014, 1014, 1025, 1025, 1045, 1045, 1090, 1090], "q = (1/2, 0, 1/2)": [45, 45, 81, 81, 84, 84, 90, 90, 100, 100, 118, 118, 129, 129, 146, 146, 148, 148, 156, 156, 164, 164, 186, 186, 196, 196, 212, 212, 213, 213, 248, 248, 249, 249, 268, 268, 272, 272, 297, 297, 334, 334, 347, 347, 363, 363, 368, 368, 417, 417, 431, 431, 482, 482, 489, 489, 555, 555, 560, 560, 569, 569, 579, 579, 607, 607, 614, 614, 926, 926, 929, 929, 1005, 1005, 1009, 1009, 1018, 1018, 1040, 1040, 1064, 1064, 1068, 1068], "q = (0, 0, 1/2)": [47, 47, 75, 75, 81, 81, 90, 90, 106, 106, 113, 113, 124, 124, 142, 142, 150, 150, 153, 153, 171, 171, 181, 181, 203, 203, 221, 221, 227, 227, 243, 243, 244, 244, 257, 257, 271, 271, 300, 300, 340, 340, 342, 342, 364, 364, 368, 368, 417, 417, 431, 431, 482, 482, 489, 489, 555, 555, 560, 560, 569, 569, 578, 578, 605, 605, 617, 617, 924, 924, 932, 932, 1000, 1000, 1017, 1017, 1018, 1018, 1040, 1040, 1054, 1054, 1075, 1075], "q = (0, 1/2, 0)": [75, 75, 80, 80, 94, 94, 107, 107, 126, 126, 126, 126, 136, 136, 146, 146, 177, 177, 185, 185, 199, 199, 200, 200, 215, 215, 222, 222, 241, 241, 245, 245, 264, 264, 265, 265, 276, 276, 290, 290, 298, 298, 305, 305, 351, 351, 356, 356, 418, 418, 421, 421, 479, 479, 482, 482, 559, 559, 561, 561, 579, 579, 581, 581, 609, 609, 614, 614, 925, 925, 932, 932, 988, 988, 993, 993, 1014, 1014, 1016, 1016, 1089, 1089, 1110, 1110], "q = (0, 1/2, 1/2)": [77, 78, 103, 103, 111, 111, 118, 118, 119, 119, 126, 126, 135, 135, 143, 143, 168, 168, 181, 181, 185, 185, 187, 187, 206, 206, 212, 212, 233, 233, 244, 245, 257, 257, 259, 259, 279, 279, 281, 282, 312, 312, 315, 315, 356, 356, 356, 356, 427, 427, 432, 432, 486, 486, 490, 490, 555, 555, 555, 555, 572, 572, 575, 575, 610, 610, 615, 615, 925, 925, 931, 931, 995, 995, 1000, 1000, 1023, 1023, 1028, 1028, 1084, 1084, 1084, 1084], "q = (1/2, 1/2, 0)": [83, 83, 83, 83, 95, 95, 95, 95, 118, 118, 118, 118, 142, 142, 142, 142, 184, 184, 184, 184, 209, 209, 209, 209, 227, 227, 227, 227, 236, 236, 236, 236, 255, 255, 255, 255, 282, 282, 282, 282, 304, 304, 304, 304, 354, 354, 354, 354, 419, 419, 419, 419, 481, 481, 481, 481, 560, 560, 560, 560, 580, 580, 580, 580, 611, 611, 611, 611, 929, 929, 929, 929, 991, 991, 991, 991, 1015, 1015, 1015, 1015, 1099, 1099, 1099, 1099], "q = (1/2, 1/2, 1/2)": [90, 90, 90, 90, 114, 114, 114, 114, 121, 121, 121, 121, 138, 138, 138, 138, 163, 163, 163, 163, 195, 195, 195, 195, 224, 224, 224, 224, 236, 236, 236, 236, 253, 253, 253, 253, 278, 278, 278, 278, 312, 312, 312, 312, 356, 356, 356, 356, 430, 430, 430, 430, 488, 488, 488, 488, 555, 555, 555, 555, 574, 574, 574, 574, 612, 612, 612, 612, 929, 929, 929, 929, 999, 999, 999, 999, 1023, 1023, 1023, 1023, 1085, 1085, 1085, 1085]}, "dispersion_cm-1": {"(ζ, 0, 0)": {"ζ = 0": [-26, 0, 0, 0, 72, 80, 81, 99, 101, 102, 111, 115, 128, 143, 147, 148, 151, 161, 168, 179, 180, 199, 200, 208, 213, 217, 218, 221, 222, 238, 242, 247, 250, 252, 257, 261, 270, 275, 283, 300, 305, 316, 324, 338, 365, 367, 372, 373, 402, 414, 427, 442, 468, 478, 484, 485, 540, 542, 567, 568, 571, 572, 587, 588, 603, 604, 618, 618, 923, 928, 934, 935, 983, 985, 1010, 1012, 1012, 1021, 1025, 1025, 1035, 1051, 1089, 1096], "ζ = 1/4*": [-25, -11, 31, 39, 74, 79, 84, 87, 92, 100, 113, 115, 136, 146, 150, 152, 152, 162, 173, 175, 178, 193, 203, 204, 204, 209, 216, 216, 222, 243, 247, 248, 249, 250, 263, 264, 267, 269, 294, 300, 308, 317, 321, 335, 364, 366, 372, 373, 403, 411, 431, 440, 469, 476, 485, 485, 540, 541, 567, 567, 571, 572, 587, 588, 603, 604, 618, 618, 924, 927, 934, 935, 983, 985, 1011, 1012, 1012, 1019, 1024, 1025, 1039, 1049, 1089, 1094], "ζ = 1/2": [-21, -21, 58, 58, 75, 75, 77, 77, 93, 93, 115, 115, 147, 147, 150, 150, 161, 161, 178, 178, 183, 183, 188, 188, 210, 210, 211, 211, 233, 233, 247, 247, 253, 253, 266, 266, 268, 268, 298, 298, 315, 315, 325, 325, 365, 365, 373, 373, 406, 406, 436, 436, 472, 472, 485, 485, 541, 541, 567, 567, 572, 572, 588, 588, 604, 604, 618, 618, 925, 925, 935, 935, 984, 984, 1012, 1012, 1014, 1014, 1025, 1025, 1045, 1045, 1090, 1090]}, "(0, ζ, 0)": {"ζ = 0": [-26, 0, 0, 0, 72, 81, 88, 99, 101, 102, 111, 115, 126, 134, 143, 147, 148, 165, 167, 170, 179, 180, 199, 208, 213, 217, 217, 222, 226, 238, 242, 247, 248, 250, 252, 270, 275, 283, 285, 299, 305, 312, 316, 324, 363, 367, 372, 402, 413, 414, 432, 442, 468, 478, 483, 484, 540, 564, 567, 568, 569, 571, 572, 587, 603, 604, 610, 618, 923, 925, 928, 934, 983, 985, 1004, 1012, 1012, 1022, 1025, 1035, 1051, 1052, 1089, 1123], "ζ = 1/4*": [33, 41, 85, 91, 92, 96, 100, 105, 110, 114, 117, 118, 125, 147, 151, 153, 155, 162, 168, 174, 179, 186, 204, 205, 207, 212, 219, 225, 229, 231, 238, 241, 254, 257, 259, 270, 273, 280, 290, 294, 297, 309, 315, 324, 358, 359, 372, 384, 406, 416, 426, 434, 474, 476, 482, 484, 545, 559, 566, 568, 573, 574, 575, 585, 607, 608, 613, 614, 924, 925, 928, 934, 984, 987, 998, 1009, 1011, 1012, 1022, 1027, 1059, 1084, 1094, 1121], "ζ = 1/2": [75, 75, 80, 80, 94, 94, 107, 107, 126, 126, 126, 126, 136, 136, 146, 146, 177, 177, 185, 185, 199, 199, 200, 200, 215, 215, 222, 222, 241, 241, 245, 245, 264, 264, 265, 265, 276, 276, 290, 290, 298, 298, 305, 305, 351, 351, 356, 356, 418, 418, 421, 421, 479, 479, 482, 482, 559, 559, 561, 561, 579, 579, 581, 581, 609, 609, 614, 614, 925, 925, 932, 932, 988, 988, 993, 993, 1014, 1014, 1016, 1016, 1089, 1089, 1110, 1110]}, "(0, 0, ζ)": {"ζ = 0": [-26, 0, 0, 0, 72, 80, 81, 99, 101, 102, 115, 116, 126, 134, 143, 148, 153, 161, 165, 169, 180, 186, 199, 208, 213, 217, 217, 221, 222, 238, 245, 247, 248, 252, 259, 261, 270, 275, 288, 299, 305, 312, 324, 349, 363, 367, 372, 373, 402, 414, 427, 442, 468, 483, 484, 492, 540, 542, 567, 569, 571, 572, 580, 587, 603, 604, 610, 630, 923, 925, 928, 934, 983, 988, 1004, 1010, 1012, 1022, 1025, 1035, 1051, 1052, 1089, 1093], "ζ = 1/4*": [26, 49, 60, 64, 68, 74, 82, 86, 103, 103, 117, 122, 128, 135, 148, 149, 152, 152, 159, 166, 170, 175, 187, 202, 204, 206, 209, 223, 228, 232, 240, 246, 248, 250, 251, 258, 265, 271, 296, 300, 325, 326, 338, 346, 364, 367, 368, 372, 406, 420, 425, 438, 474, 484, 488, 489, 544, 548, 565, 566, 569, 570, 577, 585, 602, 606, 611, 626, 923, 925, 929, 934, 989, 997, 1006, 1013, 1021, 1029, 1031, 1036, 1047, 1056, 1073, 1088], "ζ = 1/2": [47, 47, 75, 75, 81, 81, 90, 90, 106, 106, 113, 113, 124, 124, 142, 142, 150, 150, 153, 153, 171, 171, 181, 181, 203, 203, 221, 221, 227, 227, 243, 243, 244, 244, 257, 257, 271, 271, 300, 300, 340, 340, 342, 342, 364, 364, 368, 368, 417, 417, 431, 431, 482, 482, 489, 489, 555, 555, 560, 560, 569, 569, 578, 578, 605, 605, 617, 617, 924, 924, 932, 932, 1000, 1000, 1017, 1017, 1018, 1018, 1040, 1040, 1054, 1054, 1075, 1075]}}, "density_of_states": {"bin_width_cm-1": 100, "percent_of_modes": [7, 20, 20, 10, 10, 10, 5, 0, 0, 8, 11, 0], "percent_imaginary": "<0.1"}, "mean_frequency_cm-1": null, "zero_point_energy_meV_per_atom": null, "vibrational_entropy_J_per_K_mol_atoms": null, "isochoric_heat_capacity_J_per_K_mol_atoms": null}, "ground_state": {"method": "r²SCAN+U", "program": "our DFT code", "energy_above_hull_meV_per_atom": 45, "magnetic_order": "antiferromagnetic"}, "notes_on_the_results": {"notes": ["There are imaginary modes at 2 of the 8 wavevectors that were calculated. The lowest calculated mode is 26i cm⁻¹ at Γ. It has 41% of its kinetic energy on Fe, 40% on O and 19% on P, and moves the atoms mostly along b. So the crystal would distort at 0 K, unless zero-point motion prevents it. Heat can make such a structure stable, which harmonic phonons can't show.", "The sums over the modes don't count as values, since they need every mode to be real. With every imaginary mode taken as a real one of the same size, the sums over the zone give a mean frequency of 435 cm⁻¹, a zero-point energy of 80.9 meV per atom, and at 298 K an entropy of 18.8 and a heat capacity of 17.4 J/(K·mol of atoms). The lowest gap in the spectrum runs from 442 to 468 cm⁻¹.", "The forces are those of its calculated antiferromagnetic order at 0 K.", "The remaining notes are on the crystal's structure and ground state.", "The crystal lies 45 meV per atom above another structure of this formula, a measured one (COD 4001804) in space group Pnma too but with its atoms arranged differently."]}, "run_times": {"this_property": ["Our DFT code, r²SCAN+U single point, 200 runs (spin-polarised): from 28 s (56 atoms, 32 k-points) to 2.4 min (112 atoms, 16 k-points) on 16 vCPUs, summing to 4.7 h.", "Our DFT code, PBEsol+U single point, 5 runs (56 atoms, spin-polarised): from 13 s (16 k-points) to 28 s (60 k-points) on 16 vCPUs (AMD EPYC), summing to 85 s.", "Our DFT code, PBEsol+U search for the lowest filling of the orbitals, 2 runs (56 atoms, 4 k-points, spin-polarised, light settings): 43 to 77 s each on 16 vCPUs (AMD EPYC).", "Our DFT code, PBEsol+U relaxation, 2 runs (56 atoms, 16 k-points, spin-polarised): 24 s (5 steps) and 50 s (11 steps) on 16 vCPUs (AMD EPYC).", "Our DFT code, PBEsol+U single point with band energies, 2 runs (56 atoms, 60 k-points, spin-polarised): 28 s (bands at 5 k-points) and 1.8 min (bands at 68 k-points) on 16 vCPUs.", "Our DFT code, PBEsol+U DFPT permittivity and Born charges with their ground state (56 atoms, 16 k-points, further k-points of its own for the field's response, spin-polarised): 2.0 min on 16 vCPUs (AMD EPYC).", "phonopy, phonon spectrum and thermal properties from given force constants (28 atoms): 24 s on 4 vCPUs (Intel Xeon).", "phonopy, phonon density of states from given force constants (28 atoms): 6 s on 4 vCPUs (Intel Xeon).", "phonopy, phonon dispersion from given force constants (28 atoms): 2 s on 4 vCPUs (Intel Xeon).", "Together these used 78 vCPU-hours."]}}